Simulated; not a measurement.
{"formula": "VMnPd14", "space_group": "P4/mmm", "property": "plasma frequency and Fermi velocity", "method": {"name": "r²SCAN", "program": "The DFT code and BoltzTraP2 26.3.1", "known_error": "In our tests on 28 metals, its plasma frequencies missed the measured ones by 13% in the median and were mostly too high, most of all in the magnets Fe and FeSn, at 1.7 and 2.6 times the measured."}, "notes": ["BoltzTraP2 interpolated the bands from 10625 irreducible k-points. The sums over the Fermi surface are at 300 K, without spin–orbit coupling. The plasma frequency is Drude's, unscreened. All electrons are taken to have one mean free path λ, which isn't calculated. Correlations that make electrons heavier are left out.", "These are the figures of the magnetic order that is given, and can change much with that order.", "The remaining notes are on the crystal's structure and ground state.", "r²SCAN can give a metal moments that are too large, or that the real one lacks, and can choose the wrong order."], "structure": {"cell": {"a": 5.505, "c": 7.81}, "sites": [["V", "1a", 0, 0, 0], ["Mn", "1c", 0.5, 0.5, 0], ["Pd", "1b", 0, 0, 0.5], ["Pd", "1d", 0.5, 0.5, 0.5], ["Pd", "2e", 0, 0.5, 0.5], ["Pd", "2f", 0, 0.5, 0], ["Pd", "8r", 0.248, 0.248, 0.2432]], "relaxed_in": "r²SCAN", "starting_structure": "a calculated one from the Alexandria database"}, "values": {"plasma_frequency_eV": 4.27, "rms_fermi_velocity_1e5_m_per_s": 3.22, "resistivity_times_mean_free_path_1e-16_ohm_m2": 11.2, "lowest_plasma_frequency_eV": 3.79, "highest_plasma_frequency_eV": 4.5, "resistivity_times_mean_free_path_along_best_axis_1e-16_ohm_m2": 10.1, "resistivity_times_mean_free_path_along_worst_axis_1e-16_ohm_m2": 14.3, "spin_polarisation_of_current_percent": 14}, "ground_state": {"method": "r²SCAN", "program": "dft", "energy_above_hull_meV_per_atom": 12, "magnetic_order": "ferrimagnetic"}, "notes_on_the_results": {"notes": ["The plasma frequency is 4.50 eV in the ab plane and 3.79 along c, with a root mean square of 4.27.", "The resistivity times λ is 10.1 × 10⁻¹⁶ Ω m² in the ab plane and 14.3 along c, with a harmonic mean of 11.2.", "The mean plasma frequency is 3.23 eV for the majority spin and 2.80 eV for the minority spin, which add in squares. In these sums the two spins have 0.27 and 0.73 states per eV and atom, with root-mean-square velocities of 4.69 and 2.46 × 10⁵ m/s. With one relaxation time, the current's spin polarisation is 14%, in favour of the majority spin."]}, "run_times": {"this_property": ["r²SCAN single point with band energies, 80 runs (16 atoms, 864 k-points, spin-polarised): from 27 s (bands at 40 k-points) to 4.6 min (bands at 259 k-points) on 16 vCPUs, summing to 2.2 h.", "BoltzTraP2, band interpolation and Boltzmann transport, 5 runs (16 atoms, 35 bands): from 6 s (40 irreducible k-points) to 43 s (1,443 irreducible k-points) on 4 vCPUs (AMD EPYC), summing to 91 s.", "BoltzTraP2, band interpolation and Boltzmann transport, 2 runs (16 atoms, 35 bands): 88 s (3,888 irreducible k-points) and 11 min (10,625 irreducible k-points) on 32 vCPUs.", "Together these used 43 vCPU-hours."]}}